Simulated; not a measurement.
{"material": "amorphous Si₃₁Al₂₃Sr₂₃Zr₂₃ oxynitride with 44% N", "nominal_atomic_percent": {"Al": 9.76, "N": 25.33, "O": 32.24, "Si": 13.15, "Sr": 9.76, "Zr": 9.76}, "how_its_cells_were_made": "The learned potential PET-MAD-S 1.6 cooled 6 melts of about 100 atoms (starting temperature 3800 to 4500 K) at 84 to 99 K/ps, with its pressure corrected to DFT's, to 45% of their starting temperature, and then to 300 K in a few ps. VASP, in r²SCAN+rVV10 without spin, then relaxed each glass's atoms and volume at 0 K. Springs kept the hot anions from pairing. So fast a quench leaves more disorder than a real glass has, and the composition may really crystallise or unmix.", "cell": "Number 1 of 6. One cell's values scatter about the glass's.", "atoms_in_the_cell": {"Al": 10, "N": 26, "O": 32, "Si": 13, "Sr": 10, "Zr": 10}, "structure": {"method": "A learned potential's quench, last relaxed in r²SCAN+rVV10 by our DFT code.", "cubic_cell_side_angstrom": 11.054, "positions_angstrom": {"Al": [[7.87, 2.95, 8.77], [6.38, 9.84, 6.21], [8.85, 5.34, 7.21], [8.82, 6.23, 9.97], [8.53, 8.34, 7.9], [6.27, 8.34, 9.16], [0.52, 4.21, 3.61], [6.06, 0.66, 8.76], [1.57, 1.54, 7.05], [10.22, 1.19, 4.56]], "N": [[9.1, 1.03, 1.44], [7.84, 4.9, 8.91], [1.29, 5.76, 7.59], [6.51, 0.91, 1.95], [8.16, 6.43, 0.71], [9.9, 10.55, 3.81], [3.12, 9.73, 9.49], [2.08, 10.19, 1.85], [5.68, 4.8, 10.96], [8.12, 7.96, 9.64], [2.98, 0.95, 11.03], [6.8, 1.99, 9.98], [6.89, 3.76, 2.37], [8.72, 1.81, 5.57], [4.35, 1.28, 8.75], [10.66, 6.15, 9.86], [3.62, 1.11, 3.19], [9.45, 2.08, 8.53], [10.15, 4.04, 6.69], [10.74, 2.52, 3.35], [0.7, 1.69, 0.89], [9.72, 7.0, 7.32], [1.71, 4.41, 2.13], [4.17, 3.15, 1.36], [6.75, 8.37, 7.22], [0.05, 1.29, 6.19]], "O": [[6.74, 7.56, 2.88], [7.56, 5.67, 5.96], [4.2, 5.42, 6.55], [0.49, 8.16, 4.73], [5.62, 6.58, 8.74], [3.42, 7.57, 7.72], [6.92, 2.89, 7.24], [0.96, 8.23, 8.49], [4.62, 9.45, 2.9], [6.71, 0.4, 6.98], [1.62, 0.89, 8.65], [1.39, 4.56, 5.11], [5.04, 7.61, 4.87], [6.07, 2.11, 4.95], [2.85, 3.99, 10.03], [2.54, 9.99, 4.41], [5.02, 4.17, 8.64], [10.86, 8.06, 1.97], [2.26, 9.69, 6.87], [2.96, 6.51, 10.41], [10.22, 5.36, 3.64], [4.7, 10.11, 5.96], [4.45, 6.1, 2.19], [8.07, 9.37, 1.02], [6.84, 9.61, 4.45], [6.25, 10.12, 9.4], [9.11, 9.93, 7.75], [0.41, 10.37, 10.78], [2.93, 1.04, 6.06], [1.77, 3.26, 7.34], [5.99, 8.04, 11.03], [9.65, 3.41, 0.84]], "Si": [[0.08, 6.74, 8.33], [3.02, 0.39, 9.38], [10.36, 2.15, 1.7], [3.2, 10.53, 5.84], [9.85, 2.25, 6.9], [3.29, 10.53, 3.02], [2.54, 8.81, 8.25], [6.15, 5.14, 9.39], [7.62, 7.99, 0.24], [7.15, 1.75, 6.12], [5.76, 8.52, 3.72], [1.47, 0.19, 0.53], [0.8, 4.42, 6.64]], "Sr": [[10.93, 9.79, 6.49], [9.24, 10.86, 9.92], [9.23, 7.35, 4.42], [10.49, 5.74, 1.32], [0.44, 3.21, 9.78], [8.45, 3.93, 4.29], [4.94, 10.16, 0.43], [1.27, 8.21, 11.0], [2.52, 6.86, 5.31], [4.37, 2.96, 6.63]], "Zr": [[4.51, 2.79, 10.31], [2.41, 2.35, 1.96], [5.42, 2.22, 2.94], [7.63, 2.45, 0.87], [0.47, 9.38, 3.18], [5.82, 6.62, 6.48], [8.16, 10.69, 2.52], [3.33, 5.13, 0.93], [6.39, 5.67, 1.66], [3.27, 5.63, 8.62]]}}, "density": {"method": "The volume that VASP's r²SCAN+rVV10 gave after the learned potential's quench.", "known_error": "It was 4% from the measured density (root mean square) in 45 oxide glasses and dense films.", "g_per_cm3": 4.06}, "thermal_conductivity": {"method": "Calculated by the harmonic theory of Allen and Feldman, in r²SCAN+rVV10 without spin, by our plane-wave PAW DFT code. That relaxed the cell's atoms again at its volume, to 0.003 eV/Å, and found its force constants by perturbation theory, at 500 eV and Γ. They were interpolated to 4×4×4 wavevectors, with the long-ranged forces of the Born charges. A mode's diffusivity sums its couplings to the others by the heat flux, and we gave that sum's delta function a Gaussian's standard deviation of 1.3 meV, which is four spacings of the lower half of the modes. The modes have Bose–Einstein statistics, and the structure is frozen at every temperature. Anharmonicity, the long free paths of sound waves, any electrons' heat and a film's interfaces are left out.", "known_error": "It usually reads low, and it failed its check on films. For about 55 bulk oxide glasses at room temperature, it gave a median 0.8 of the measured value, and 0.65 to 1.1 for eight in ten. About a quarter of those were measured as diffusivities, which we multiplied by our own heat capacities. For 19 oxide and nitride films the median was 0.8 too, but that range was 0.5 to 1.6, and it predicted the changes between one laboratory's films no better than assuming none. In–Zn and In–Ga–Zn oxides read 0.45 to 0.75, and no oxide of Hf or Zr could be checked. Other temperatures are nearly unchecked, and the cold values can be much lower still, as Si₃N₄'s was at 100 K.", "at_300_k_w_per_m_k": 0.773, "along_x_y_and_z_at_300_k_w_per_m_k": [0.783, 0.798, 0.739], "by_temperature_w_per_m_k": {"100 K": 0.374, "150 K": 0.526, "200 K": 0.636, "250 K": 0.715, "300 K": 0.773, "400 K": 0.849, "500 K": 0.892, "600 K": 0.92}}, "dielectric_response": {"method": "Perturbation theory in r²SCAN+rVV10 by our DFT code, on a shifted 2×2×2 mesh, with the ions' part from the harmonic modes at Γ. One soft mode can dominate that part in a cell.", "known_error": "These weren't themselves checked against measurements. In 356 oxide cells both constants were a median 2% above those of a method in VASP, whose static constant erred by about 25% against measured oxides. That one was 1.6 to 1.8 times too high for five of nine films with much La or Zr, and only 0.4 to 0.6 of the four highest measured constants, those of Nb₂O₅, SrTa₂O₆, LaLuO₃ and a bismuth borate.", "electronic_dielectric_constant": 3.99, "static_dielectric_constant": 12.1, "mean_born_charges_e": {"Al": 2.65, "N": -2.55, "O": -2.17, "Si": 3.24, "Sr": 2.56, "Zr": 4.16}}, "run_times": ["r²SCAN+rVV10 relaxation, perturbation theory with a field and Allen–Feldman sums in our DFT code (101 atoms): 466 s on 16 vCPUs (AMD EPYC)."]}